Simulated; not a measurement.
{"formula": "SrCaLaSbO6", "space_group": "P-1", "property": "relaxed structure and formation energy", "method": {"name": "r²SCAN", "program": "dft", "known_error": "On oxides and halides in our tests, it missed measured formation enthalpies by 0.07 eV per atom and volumes by 1% on average. Its competing phases and elements may have used any of our builds. Put on one zero, their energies agreed within 0.13 meV per atom in nine of ten, but about one magnetic run in fifty ended in another state."}, "notes": ["A learned potential took the relaxation's first steps, and DFT finished it. No distortion of lower symmetry was looked for, except any that an order of spins or orbitals brings, so the crystal may be unstable against one.", "The values with spin–orbit coupling rest on a further run, with no atom moved. All the others leave it out.", "The hull is built from a list of measured and predicted phases of these elements, in the same method. Most of those were relaxed by a learned potential and then loosely by DFT, which in a few left the potential's cell as it was.", "A label such as La1 counts that element's sites, in the structure's order.", "The relaxed crystal is itself among the listed phases, one from the Materials Project.", "The gap in r²SCAN is typically 20 to 30% too narrow, by our tests."], "values": {"formation_energy_eV_per_atom": -2.844, "energy_above_hull_meV_per_atom": 51, "cohesive_energy_eV_per_atom": 5.58, "band_gap_eV": 4.32, "gap_is_direct": false, "least_direct_gap_eV": 4.62, "density_g_per_cm3": 5.52, "volume_Å3_per_atom": 14.57, "magnetic_order": "none", "formation_energy_with_spin_orbit_eV_per_atom": -2.841, "band_gap_with_spin_orbit_eV": 4.32, "least_direct_gap_with_spin_orbit_eV": 4.62, "dimensions_of_bonding": 3, "is_polar": false, "nearest_neighbours_Å": {"Sb–O": 1.98, "Ca–O": 2.34, "La–O": 2.34, "Sr–O": 2.49}, "neighbours": {"Sr": "8 O at 2.49 to 3.06 Å [1 more O at 3.45 Å]", "Ca": "8 O at 2.34 to 3.09 Å [1 more O at 3.56 Å]", "La1 and La2": "6 O at 2.34 to 2.43 Å [LaO₆ octahedron, angles 82 to 98°]", "Sb1 and Sb2": "6 O at 1.98 to 2.02 Å [SbO₆ octahedron]", "O1 and O6": "1 Sb at 2.00 to 2.02 Å, 1 Ca at 2.34 to 2.43 Å, 1 La at 2.40 to 2.43 Å and 1 Sr at 2.52 to 2.60 Å", "O2 and O3": "1 Sb at 1.98 to 2.00 Å, 1 La at 2.34 to 2.39 Å, 2 Sr (1 at 2.49 to 2.50 and 1 at 2.83 to 3.06 Å) and 1 Ca at 2.70 to 2.92 Å", "O4 and O5": "1 Sb at 2.00 to 2.02 Å, 1 La at 2.37 to 2.42 Å, 2 Ca (1 at 2.39 and 1 at 3.02 to 3.09 Å) and 1 Sr at 2.74 to 2.77 Å"}, "shortest_distances_of_other_pairs_Å": {"Sr–La": 3.4, "Ca–La": 3.42, "Sr–Sb": 3.44, "Ca–Sb": 3.47}, "lowest_mixture_of_other_formulas": [{"formula": "SrCa3La2Sb2O12", "space_group": "P1", "share_of_atoms": 0.667, "formation_energy_eV_per_atom": -2.917, "structure_is_from": "the Materials Project"}, {"formula": "Sr2LaSbO6", "space_group": "P2_1/c", "share_of_atoms": 0.333, "formation_energy_eV_per_atom": -2.852, "structure_is_from": "the Materials Project"}], "energy_above_that_mixture_meV_per_atom": 51}, "structure": {"cell": {"a": 5.789, "b": 6.016, "c": 8.366, "alpha": 90.12, "beta": 89.65, "gamma": 89.99}, "sites": [["Sr", "2i", 0.0116, 0.5503, 0.2461], ["Ca", "2i", 0.4845, 0.0462, 0.2543], ["La", "1a", 0, 0, 0], ["La", "1h", 0.5, 0.5, 0.5], ["Sb", "1b", 0, 0, 0.5], ["Sb", "1e", 0.5, 0.5, 0], ["O", "2i", 0.1224, 0.0399, 0.7233], ["O", "2i", 0.1756, 0.2714, 0.4357], ["O", "2i", 0.2151, 0.3245, 0.0387], ["O", "2i", 0.2772, 0.82, 0.4403], ["O", "2i", 0.3333, 0.7796, 0.0706], ["O", "2i", 0.4049, 0.5667, 0.7753]], "relaxed_in": "r²SCAN", "before_relaxation": {"source": "a calculated one from the Materials Project", "space_group": "P-1", "cell": {"a": 5.863, "b": 6.034, "c": 8.45, "alpha": 89.85, "beta": 89.37, "gamma": 89.99}, "sites": [["Sr", "2i", 0.0121, 0.5507, 0.2496], ["Ca", "2i", 0.4859, 0.0477, 0.247], ["La", "1a", 0, 0, 0], ["La", "1h", 0.5, 0.5, 0.5], ["Sb", "1b", 0, 0, 0.5], ["Sb", "1e", 0.5, 0.5, 0], ["O", "2i", 0.1211, 0.0322, 0.7253], ["O", "2i", 0.1746, 0.2782, 0.4428], ["O", "2i", 0.2209, 0.3175, 0.0473], ["O", "2i", 0.2781, 0.822, 0.4361], ["O", "2i", 0.3307, 0.7828, 0.0638], ["O", "2i", 0.4039, 0.5575, 0.7736]]}}, "notes_on_the_results": {"notes": ["Through its 8 O, Sr shares faces with 1 La and 1 Sb, edges with 2 Sr, 2 Ca, 2 La and 2 Sb, and corners with 6 Ca, 1 La and 1 Sb. Through its 8 O, Ca shares faces with 1 La and 1 Sb, edges with 2 Sr, 2 Ca, 2 La and 2 Sb, and corners with 6 Sr, 1 La and 1 Sb. Through its 6 O, La1 shares faces with 2 Sr, edges with 4 Ca, and corners with 2 Sr and 6 Sb. Through its 6 O, La2 shares faces with 2 Ca, edges with 4 Sr, and corners with 2 Ca and 6 Sb. Through its 6 O, Sb1 shares faces with 2 Sr, edges with 4 Ca, and corners with 2 Sr and 6 La. Through its 6 O, Sb2 shares faces with 2 Ca, edges with 4 Sr, and corners with 2 Ca and 6 La.", "The formation energy is relative to fcc Sr (ferromagnetic in r²SCAN, unlike the real metal; the moments lower that metal by about 8 meV per Sr atom), fcc Ca, double hcp La, rhombohedral Sb and O₂ molecules.", "Learned potentials relaxed some other structures of this formula and put them higher, and DFT didn't calculate them, so one may still be lower. The nearest are in space groups P222 and Cccm, and are estimated to lie about 50 and 80 meV per atom higher.", "No moments survive from a start with parallel spins.", "The band gap is indirect, from the zone-boundary point k = (0.5, 0, 0.5) to Γ. The least direct gap lies at Γ. Here k is in the reciprocal axes of the conventional cell."]}, "run_times": {"relaxation_and_ground_state": ["The learned potential PET-MAD, first guess at the structure, which DFT may not use (20 atoms): 19 s on 4 vCPUs (AMD EPYC).", "r²SCAN single point, 2 runs (20 atoms): 10 s (36 k-points, spin-polarised) and 13 s (140 k-points) on 16 vCPUs (AMD EPYC).", "r²SCAN single point (20 atoms, 24 k-points): 13 s on 4 vCPUs (AMD EPYC).", "r²SCAN relaxation (20 atoms, 36 k-points, 6 steps): 13 s on 16 vCPUs (AMD EPYC).", "r²SCAN single point with band energies, 2 runs (20 atoms, 36 k-points): 9 s (bands at 29 k-points) and 17 s (bands at 131 k-points) on 16 vCPUs (AMD EPYC).", "r²SCAN+SOC single point with band energies (20 atoms, 24 k-points, bands at 13 k-points): 24 s on 16 vCPUs (AMD EPYC).", "Together these used 25 vCPU-minutes."]}}